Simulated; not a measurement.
{"formula": "MgSiO3", "space_group": "P2_1/c", "property": "surface energy and band edges", "of": {"face": "(0 1 0)", "termination": "half a plane of O, with MgO at 0.14 Å beneath it as cut"}, "method": {"name": "r²SCAN on a slab, with HSE06 for the band edges that are marked so", "program": "dft", "known_error": "In our tests on ten faces, ionisation energies were on average 0.4 eV off in HSE06 and 0.8 in r²SCAN, and up to 1.1 and 1.7 too low (MgO), and seven faces' affinities 0.3 and 0.4 eV off on average, and up to 0.9 and 1.2; the surface energy is untested."}, "notes": ["The band edges are the crystal's own, and leave out the face's states in the gap.", "The cut leaves half of one plane on each side, and a face that ends in a whole plane can have very different values.", "The cut breaks 17.0 Mg–O (2.01 to 2.09 Å) bonds per nm², for the two new faces together.", "The slab is bare and stoichiometric. A learned potential (PET-OMat) chose its cut and starting positions, from which r²SCAN relaxed it, with its middle held. A reconstruction may have been missed.", "The remaining notes are on the crystal's structure and ground state.", "The gap in r²SCAN is typically 20 to 30% too narrow, by our tests."], "values": {"surface_energy_J_per_m2": 1.21, "ionisation_energy_eV": 7.67, "electron_affinity_eV": 2.03, "ionisation_energy_hse06_eV": 8.51, "electron_affinity_hse06_eV": 1.78, "gap_at_face_eV": 4.8, "filled_surface_states_above_valence_top_eV": 0.55, "empty_surface_states_below_conduction_bottom_eV": 0.29, "tensile_surface_stress_averaged_over_directions_N_per_m": 0.9, "outer_atoms_move_out_from_slab_middle_A": {"O": 0.05}}, "structure": {"cell": {"a": 9.375, "b": 8.81, "c": 5.166, "beta": 103.28}, "sites": [["Mg", "4e", 0.2441, 0.0127, 0.4574], ["Mg", "4e", 0.2489, 0.6536, 0.4652], ["Si", "4e", 0.0536, 0.1629, 0.825], ["Si", "4e", 0.4567, 0.159, 0.2527], ["O", "4e", 0.1057, 0.193, 0.1542], ["O", "4e", 0.1239, 0.6604, 0.7474], ["O", "4e", 0.1344, 0.0176, 0.7447], ["O", "4e", 0.3665, 0.6604, 0.1797], ["O", "4e", 0.3769, 0.5009, 0.6979], ["O", "4e", 0.3938, 0.2185, 0.5114]], "relaxed_in": "r²SCAN", "starting_structure": "a measured one from the Crystallography Open Database", "slab": {"atoms": 120, "thickness_A": 26.4, "surface_cell": {"a": 5.17, "b": 9.37, "gamma": 76.7}}}, "ground_state": {"method": "r²SCAN", "program": "dft", "energy_above_hull_meV_per_atom": 0, "magnetic_order": "none"}, "run_times": {"this_property": ["The learned potential PET-OMat, first guess at the structure, which DFT may not use (40 atoms): 11 s on 4 vCPUs (AMD EPYC).", "The learned potential PET-OMat, screening and relaxations of candidate slabs, 4 runs: from 2.5 min (at most 128 atoms, 1 face) to 13 min (at most 128 atoms, 12 faces) on 16 vCPUs, summing to 26 min.", "r²SCAN relaxation in a fixed cell, 6 runs (8 k-points, cell with vacuum): from 2.5 min (80 atoms, 6 steps) to 12 min (120 atoms, 7 steps) on 16 vCPUs (AMD EPYC), summing to 34 min.", "r²SCAN single point, 17 runs: from 7 s (40 atoms, 32 k-points) to 53 min (120 atoms, 77 k-points, cell with vacuum) on 16 vCPUs, summing to 88 min.", "r²SCAN single point with band energies, 3 runs (120 atoms, cell with vacuum): from 3.2 min (8 k-points, bands at 22 k-points) to 12 min (12 k-points, bands at 29 k-points) on 16 vCPUs (AMD EPYC), summing to 20 min.", "r²SCAN single point with band energies, 2 runs (40 atoms, bands at 1 k-point): 15 s (20 k-points) and 17 s (16 k-points) on 4 vCPUs (AMD EPYC).", "HSE06 single point, 4 runs: from 58 s (40 atoms, 16 k-points) to 17 min (80 atoms, 6 k-points, cell with vacuum) on 16 vCPUs (AMD EPYC), summing to 43 min.", "Together these used 56 vCPU-hours.", "These runs were for 4 cuts of its faces together."]}}